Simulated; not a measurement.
{"formula": "Fe13Ni3", "space_group": "Amm2", "property": "orbital make-up of the electronic states", "method": {"name": "r²SCAN, with Löwdin's projections of the states", "program": "our DFT code", "known_error": "In our tests on 61 crystals, our DFT code and VASP agreed within 0.05 eV on a centre and 1 point on a share nine times in ten, but another choice of orbitals often changes a share by 10 to 60% of itself, and typically moves a centre by 0.1 eV, or by 0.3 for an early metal's d and 0.7 for a metal's p."}, "notes": ["Our DFT code projects the states on free atoms' orbitals, made orthogonal by Löwdin's method, and our own script averages over energy, so counts and shares are approximate.", "A shell's centre is the mean energy of the middle 80% of its filled states, over all its element's atoms, and its marks are the means around their 10% and 90% points. Its count includes its share of the bonds, so a formally empty shell has one too.", "Energies are from the Fermi level, and states are counted down to −12 eV. A shell may have gaps between its marks, so its centre is a mean and needn't be a level. Weight in a distant band can pull a mark far out, and the centre too.", "Densities of states are of both spins, and are converged to about 5%, except beside narrow peaks and in dips. Those at the Fermi level are averaged over about 0.1 eV, so beside a steep edge they take in its tail.", "The rest of the states lies in shells that aren't named, such as most elements' outer s, or in no orbital, as between the atoms. Most metals' empty p shells aren't projected on, so their neighbours' counts and shares take in part of that weight.", "The remaining notes are on the crystal's structure and ground state.", "r²SCAN puts the magnetic metals Cr, Fe and Co too low in energy beside many of their compounds, so one that has been made can seem unstable, most of all where that element is among its competing phases.", "r²SCAN can give a metal moments that are too large, or that the real one lacks, and can choose the wrong order."], "structure": {"cell": {"a": 5.683, "b": 8.089, "c": 8.079}, "sites": [["Fe", "2a", 0, 0, 0], ["Fe", "2a", 0, 0, 0.4977], ["Fe", "2b", 0.5, 0, 0.5], ["Fe", "4c", 0.2506, 0, 0.7492], ["Fe", "4d", 0, 0.2482, 0.7494], ["Fe", "4e", 0.5, 0.2462, 0.2493], ["Fe", "8f", 0.2506, 0.2489, 0.9998], ["Ni", "2b", 0.5, 0, 0.9949], ["Ni", "4c", 0.2468, 0, 0.2507]], "relaxed_in": "r²SCAN", "starting_structure": "a calculated one from the Alexandria database"}, "values": {"filled_shells": {"Fe 3d": {"electrons_per_atom": 6.7, "centre_eV": -2.7, "lower_mark_eV": -4.8, "upper_mark_eV": -1.0}, "Ni 3d": {"electrons_per_atom": 8.7, "centre_eV": -2.85, "lower_mark_eV": -4.6, "upper_mark_eV": -1.4}}, "states_at_the_fermi_level_per_eV_per_atom": 0.67, "mean_states_per_eV_per_atom_in_ranges_from_the_fermi_level": {"−1.5 to 0 eV": 1.01, "−0.3 to 0 eV": 0.51, "0 to 0.3 eV": 0.78, "0 to 1.5 eV": 0.69}, "shares_at_the_fermi_level_percent": {"Fe 3d": 59, "Ni 3d": 26, "the rest": 15}, "states_at_the_fermi_level_per_eV_per_atom_of_its_element": {"Fe 3d": 0.49, "Ni 3d": 0.94}}, "ground_state": {"method": "r²SCAN", "program": "our DFT code", "energy_above_hull_meV_per_atom": 15, "magnetic_order": "ferromagnetic"}, "notes_on_the_results": {"notes": ["Within 1.5 eV of the Fermi level the density of states, per eV and atom and averaged over about 0.1 eV, is highest (1.68) at the lower end of that range. Within 1.5 eV of the Fermi level it is lowest (0.44) at −0.30 eV."]}, "run_times": {"this_property": ["Our DFT code, r²SCAN single point with density of states (16 atoms, 6×6×6 k-mesh, 12×12×12 k-mesh for the density of states, spin-polarised): 4.2 min on 16 vCPUs (AMD EPYC)."]}}